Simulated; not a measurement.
{"formula": "Cu5Sn", "space_group": "Cmmm", "property": "optical response and colour of a metal", "method": {"name": "r²SCAN", "program": "dft", "known_error": "In our tests on 21 metals, its reflectance near 633 nm missed the measured one by 4 percentage points in the median, but by 19 to 28 in copper, TiN and AuAl₂, and in an earlier test by 38 in VN."}, "notes": ["The spectrum is that of independent particles, without local fields or spin–orbit coupling. The free electrons' damping isn't calculated, but taken as 0.1 eV. The transitions between bands are smeared by 0.1 eV, and their lifetimes, which would smooth peaks and dips, are left out.", "A reflectance is a flat surface's at normal incidence, and the colour is that of its mirror reflection in daylight. They and ε are means over polarisations. The film is free-standing and has that mean ε, and the sunlight is AM1.5G. The sphere is far smaller than the wavelength, and a value for a range is a mean over photon energy.", "r²SCAN puts the filled d bands of Cu too high, so any transitions from them begin too low, in a true metal by some tenths of an eV.", "The lowest plasmon is taken as the first energy at which ε₁ rises through zero with an ε₂ under 2, or under 5 if that zero is sharp. The strongest peak of energy loss can lie far higher. Over 8 eV ε₁ often grazes zero, so the plasmon can be many eV wide, and another zero could have counted. Its energy hasn't been tested against measurement.", "The remaining notes are on the crystal's structure and ground state.", "r²SCAN puts grey tin, the reference for Sn, about 0.1 eV per atom too far below white tin, the metal (against the real difference in Mehl et al., arXiv:2010.07168). So a metal's formation energy can be about 0.1 eV too high for each Sn atom, as our fit to measured intermetallics also finds, with a wide scatter. That changes its energy above the hull only where elemental Sn is a competing phase."], "structure": {"cell": {"a": 3.842, "b": 10.754, "c": 3.818}, "sites": [["Cu", "2a", 0, 0, 0], ["Cu", "4i", 0, 0.3244, 0], ["Cu", "4j", 0, 0.1727, 0.5], ["Sn", "2c", 0.5, 0, 0.5]], "relaxed_in": "r²SCAN", "starting_structure": "a calculated one from the Alexandria database"}, "values": {"unscreened_plasma_energy_of_free_electrons_eV": 8.1, "least_unscreened_plasma_energy_over_polarisations_eV": 7.96, "polarisation_of_plasmon_and_onset": "none, as they are those of the mean ε", "lowest_plasmon_eV": 13.65, "interband_onset_eV": null, "reflectance_percent": {"450 nm": 52, "550 nm": 57, "633 nm": 76, "650 nm": 77}, "permittivity_at_633_nm": {"ε1": -12, "ε2": 8.0}, "interband_ε2": {"0.5 eV": 72, "0.75 eV": 25, "1 eV": 18, "1.25 eV": 7.9, "1.5 eV": 5.5, "2 eV": 6.8, "3 eV": 10, "5 eV": 7.3}, "plasmonic_quality_−ε1/ε2_at_633_nm": 1.5, "colour_CIELAB": {"L*": 82, "a*": 9, "b*": 7, "C*": 12}, "sunlight_absorbed_by_an_opaque_piece_percent": 23, "daylight_through_a_10_nm_film_percent": 40, "width_of_hyperbolic_range_eV": 0.0, "absorption_of_a_small_sphere_in_water_um2_per_um3": {"400 to 700 nm": 23, "700 to 1350 nm": 1.9}, "mean_interband_ε2_from_800_to_2500_nm": 20}, "ground_state": {"method": "r²SCAN", "program": "dft", "energy_above_hull_meV_per_atom": 51, "magnetic_order": "none"}, "notes_on_the_results": {"notes": ["The free electrons' plasma energy is 8.10 eV (8.4 along a, 8.0 along b and 8.0 along c). With the transitions between bands, the lowest plasmon lies at 13.65 eV, where the mean ε₁ rises through zero and ε₂, with the free electrons' part, is 1.4.", "Up to 8 eV, the mean ε₂ of the transitions between bands has a local peak of 11 at 2.8 eV. It is already over 1 at 0.3 eV, the lowest energy that is looked at, so no onset is given. A clear window, in which it stays under 1 just above the plasmon, is looked for only where the plasmon lies under 5 eV.", "At 633 nm, depending on the polarisation, it reflects 77% along a, 77% along b and 73% along c, a contrast of 4 points.", "The absorption of a small sphere of it in water has no strong, clear peak between 0.5 and 5 eV, but rises to 70 μm² per μm³ by 5 eV. The sphere's plasmon needs ε₁ near −3.5 and a small ε₂.", "The remaining notes are on the crystal's structure and ground state.", "Another structure of this formula, one from our own calculations in space group P-62m, lies 9 meV per atom below the crystal."]}, "run_times": {"this_property": ["r²SCAN single point with independent-particle optics (6 atoms, 768 k-points, 82 bands, k·p interpolation between the k-points): 91 s on 4 vCPUs (Intel Xeon)."]}}